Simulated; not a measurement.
{"material": "amorphous B₅₀Si₅₀ oxynitride with 5% N", "nominal_atomic_percent": {"B": 18.47, "N": 3.15, "O": 59.91, "Si": 18.47}, "how_its_cells_were_made": "The learned potential PET-MAD-S 1.6 cooled 6 melts of about 102 atoms (starting temperature 4200 to 4500 K) at 120 K/ps, with its pressure corrected to DFT's, to 45% of their starting temperature, and then to 300 K in a few ps. VASP, in r²SCAN+rVV10 without spin, then relaxed each glass's atoms and volume at 0 K. Springs kept the hot anions from pairing. So fast a quench leaves more disorder than a real glass has, and the composition may really crystallise or unmix.", "caution": "Some of these results are doubtful; see the notes after them.", "cell": "Number 2 of 6. One cell's values scatter about the glass's.", "atoms_in_the_cell": {"B": 19, "N": 3, "O": 60, "Si": 18}, "structure": {"method": "A learned potential's quench, last relaxed in r²SCAN+rVV10 by our DFT code.", "cubic_cell_side_angstrom": 11.394, "positions_angstrom": {"B": [[5.32, 7.89, 6.57], [10.52, 6.49, 0.43], [2.87, 2.04, 8.69], [4.96, 0.85, 8.74], [0.87, 9.63, 0.15], [3.93, 3.41, 1.04], [9.27, 10.47, 4.8], [4.74, 10.73, 1.75], [8.26, 8.78, 3.32], [4.16, 5.81, 6.36], [7.76, 5.14, 3.71], [5.85, 10.05, 5.17], [5.69, 5.99, 8.16], [8.28, 7.42, 10.87], [8.46, 1.31, 0.73], [1.98, 10.05, 6.43], [5.36, 1.44, 1.37], [2.59, 4.17, 2.87], [9.19, 0.6, 2.95]], "N": [[6.07, 7.3, 7.69], [4.2, 1.72, 5.04], [5.62, 9.1, 5.96]], "O": [[6.34, 5.33, 9.18], [5.8, 1.8, 2.75], [0.16, 0.66, 9.02], [3.98, 1.59, 9.36], [1.67, 8.99, 5.62], [1.44, 10.12, 7.69], [7.87, 9.41, 7.61], [4.71, 5.28, 7.5], [1.84, 2.61, 9.41], [9.86, 11.11, 3.71], [9.24, 8.61, 2.4], [10.89, 5.26, 11.34], [10.28, 9.92, 8.36], [8.77, 4.73, 9.84], [10.74, 2.96, 10.1], [2.79, 8.44, 3.15], [8.32, 0.93, 10.84], [7.27, 3.86, 3.59], [3.52, 5.01, 5.49], [2.1, 9.5, 0.74], [7.03, 8.26, 3.0], [4.2, 4.64, 0.52], [7.93, 7.8, 9.62], [5.6, 0.15, 1.02], [1.23, 4.79, 6.47], [4.73, 2.35, 0.65], [11.15, 6.99, 1.53], [0.23, 8.64, 3.5], [10.11, 4.9, 6.18], [8.33, 1.47, 3.61], [2.68, 1.88, 7.36], [8.68, 6.92, 7.19], [4.05, 11.35, 2.77], [7.84, 4.41, 7.3], [1.49, 6.61, 4.62], [4.86, 0.5, 7.43], [9.27, 0.6, 1.58], [6.05, 11.09, 4.38], [11.23, 2.83, 7.55], [9.59, 7.22, 11.15], [1.73, 4.02, 3.91], [2.84, 11.0, 5.99], [7.31, 7.32, 0.44], [7.72, 2.4, 1.24], [5.5, 6.37, 2.08], [7.25, 2.72, 9.18], [8.43, 9.41, 4.52], [0.81, 9.83, 10.21], [3.35, 7.22, 0.84], [3.15, 5.42, 2.72], [4.57, 9.44, 1.44], [9.46, 10.9, 6.06], [7.98, 5.85, 2.57], [6.07, 0.48, 9.48], [4.28, 7.13, 6.05], [7.96, 5.68, 4.94], [2.98, 3.17, 2.0], [11.15, 9.55, 0.94], [11.09, 5.15, 8.66], [8.46, 0.51, 8.28]], "Si": [[6.97, 6.99, 1.97], [7.65, 7.87, 8.05], [7.53, 4.27, 8.89], [3.15, 8.64, 1.59], [8.63, 5.5, 6.41], [11.26, 4.42, 7.2], [9.0, 10.54, 7.59], [10.82, 8.49, 2.12], [0.31, 2.24, 9.0], [10.37, 4.54, 9.99], [1.6, 8.17, 4.24], [3.65, 0.97, 6.4], [1.97, 5.14, 5.09], [4.07, 5.94, 1.5], [4.86, 0.8, 3.93], [0.34, 10.47, 8.81], [7.35, 2.48, 2.83], [7.53, 1.15, 9.43]]}}, "density": {"method": "The volume that VASP's r²SCAN+rVV10 gave after the learned potential's quench.", "known_error": "It was 4% from the measured density (root mean square) in 45 oxide glasses and dense films.", "g_per_cm3": 1.92}, "thermal_conductivity": {"method": "Calculated by the harmonic theory of Allen and Feldman, in r²SCAN+rVV10 without spin, by our plane-wave PAW DFT code. That relaxed the cell's atoms again at its volume, to 0.003 eV/Å, and found its force constants by perturbation theory, at 500 eV and Γ. They were interpolated to 4×4×4 wavevectors, with the long-ranged forces of the Born charges. A mode's diffusivity sums its couplings to the others by the heat flux, and we gave that sum's delta function a Gaussian's standard deviation of 1.8 meV, which is four spacings of the lower half of the modes. The modes have Bose–Einstein statistics, and the structure is frozen at every temperature. Anharmonicity, the long free paths of sound waves, any electrons' heat and a film's interfaces are left out.", "known_error": "It usually reads low, and it failed its check on films. For about 55 bulk oxide glasses at room temperature, it gave a median 0.8 of the measured value, and 0.65 to 1.1 for eight in ten. About a quarter of those were measured as diffusivities, which we multiplied by our own heat capacities. For 19 oxide and nitride films the median was 0.8 too, but that range was 0.5 to 1.6, and it predicted the changes between one laboratory's films no better than assuming none. In–Zn and In–Ga–Zn oxides read 0.45 to 0.75, and no oxide of Hf or Zr could be checked. Other temperatures are nearly unchecked, and the cold values can be much lower still, as Si₃N₄'s was at 100 K.", "at_300_k_w_per_m_k": 0.644, "along_x_y_and_z_at_300_k_w_per_m_k": [0.532, 0.653, 0.746], "by_temperature_w_per_m_k": {"100 K": 0.322, "150 K": 0.441, "200 K": 0.527, "250 K": 0.593, "300 K": 0.644, "400 K": 0.717, "500 K": 0.768, "600 K": 0.803}}, "dielectric_response": {"method": "Perturbation theory in r²SCAN+rVV10 by our DFT code, on a shifted 2×2×2 mesh, with the ions' part from the harmonic modes at Γ. One soft mode can dominate that part in a cell.", "known_error": "These weren't themselves checked against measurements. In 356 oxide cells both constants were a median 2% above those of a method in VASP, whose static constant erred by about 25% against measured oxides. That one was 1.6 to 1.8 times too high for five of nine films with much La or Zr, and only 0.4 to 0.6 of the four highest measured constants, those of Nb₂O₅, SrTa₂O₆, LaLuO₃ and a bismuth borate.", "electronic_dielectric_constant": 2.1, "static_dielectric_constant": 3.44, "mean_born_charges_e": {"B": 2.14, "N": -1.7, "O": -1.56, "Si": 3.2}}, "notes_on_the_results": {"caution": ["In this cell, as last relaxed in r²SCAN+rVV10 by our DFT code, boron has only two neighbours within 2 Å at 1 of 19 sites. The learned potential's fast quench often leaves such atoms, which a real glass needn't have. In r²SCAN+rVV10, cells with them typically have a harmonic mode at 1,800 to 2,100 cm⁻¹, which cells without them lack."]}, "run_times": ["r²SCAN+rVV10 relaxation, perturbation theory with a field and Allen–Feldman sums in our DFT code (100 atoms): 411 s on 16 vCPUs (AMD EPYC)."]}